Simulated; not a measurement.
{"formula": "Cs3KCd2F9", "space_group": "P-3m1", "property": "orbital make-up of the electronic states", "method": {"name": "r²SCAN, with Löwdin's projections of the states", "program": "our DFT code", "known_error": "In our tests on 61 crystals, our DFT code and VASP agreed within 0.05 eV on a centre and 1 point on a share nine times in ten, but another choice of orbitals often changes a share by 10 to 60% of itself, and typically moves a centre by 0.1 eV, or by 0.3 for an early metal's d and 0.7 for a metal's p."}, "notes": ["Our DFT code projects the states on free atoms' orbitals, made orthogonal by Löwdin's method, and our own script averages over energy, so counts and shares are approximate.", "A shell's centre is the mean energy of the middle 80% of its filled states, over all its element's atoms, and its marks are the means around their 10% and 90% points. Its count includes its share of the bonds, so a formally empty shell has one too.", "What a shell has below the lowest energy that is counted, as in the 2s bands of N, O and F, is left out, so its count can be short.", "In our tests against measurement (in arXiv:1505.05245 and arXiv:2007.11150), r²SCAN put the d states of Zn and Cd 1.6 to 3.2 eV too high.", "Energies are from the Fermi level, and states are counted down to −12 eV, or −17 for Cs 5p, K 3p and Cd 4d. A shell may have gaps between its marks, so its centre is a mean and needn't be a level. Weight in a distant band can pull a mark far out, and the centre too.", "Densities of states are of both spins, and are converged to about 5%, except beside narrow peaks and in dips. Those at the Fermi level are averaged over about 0.1 eV, so beside a steep edge they take in its tail.", "The empty d shells of Cs and K aren't projected on, though those of Ca, Sr and Ba are. So the other atoms' figures take in part of that weight, and can read up to about a fifth higher than they would beside one of those three.", "The rest of the states lies in shells that aren't named, such as most elements' outer s, or in no orbital, as between the atoms. Most metals' empty p shells aren't projected on, so their neighbours' counts and shares take in part of that weight.", "These states are calculated without spin–orbit coupling, which would split Cs 5p.", "The remaining notes are on the crystal's structure and ground state.", "Without a U, r²SCAN can turn an insulating oxide or halide with moments into a metal.", "r²SCAN can give a metal moments that are too large, or that the real one lacks, and can choose the wrong order."], "caution": "The crystal's structure or ground state is in some doubt; see the notes after the results.", "values": {"filled_shells": {"Cs 5p": {"electrons_per_atom": 5.9, "centre_eV": -5.14, "lower_mark_eV": -5.6, "upper_mark_eV": -4.4}, "K 3p": {"electrons_per_atom": 6.0, "centre_eV": -9.75, "lower_mark_eV": -9.8, "upper_mark_eV": -9.6}, "Cd 4d": {"electrons_per_atom": 9.8, "centre_eV": -5.52, "lower_mark_eV": -6.2, "upper_mark_eV": -3.1}, "F 2p": {"electrons_per_atom": 5.7, "centre_eV": -1.56, "lower_mark_eV": -3.7, "upper_mark_eV": -0.8}}, "states_at_the_fermi_level_per_eV_per_atom": 0.27, "mean_states_per_eV_per_atom_in_ranges_from_the_fermi_level": {"−1.5 to 0 eV": 1.39, "−0.3 to 0 eV": 0.18, "0 to 0.3 eV": 0.22, "0 to 1.5 eV": 0.044}, "shares_at_the_fermi_level_percent": {"F 2p": 78, "Cd 4d": 20, "the rest": 2}, "states_at_the_fermi_level_per_eV_per_atom_of_its_element": {"Cd 4d": 0.41, "F 2p": 0.35}}, "structure": {"cell": {"a": 6.453, "c": 7.984}, "sites": [["Cs", "1a", 0, 0, 0], ["Cs", "2d", "1/3", "2/3", 0.3462], ["K", "1b", 0, 0, 0.5], ["Cd", "2d", "1/3", "2/3", 0.8486], ["F", "3e", 0.5, 0, 0], ["F", "6i", 0.1777, 0.8223, 0.6926]], "relaxed_in": "r²SCAN", "starting_structure": "a calculated one from the Alexandria database"}, "ground_state": {"method": "r²SCAN", "program": "our DFT code", "energy_above_hull_meV_per_atom": 2, "magnetic_order": "ferromagnetic", "kind_of_order_is_decided_in_this_method": false}, "notes_on_the_results": {"notes": ["Within 1.5 eV of the Fermi level the density of states, per eV and atom and averaged over about 0.1 eV, is highest (3.53) at −1.15 eV. It stays above half of that from −1.38 to −0.88 eV. Within 1.5 eV of the Fermi level it is lowest (0.000) at the upper end of that range.", "The remaining notes are on the crystal's structure and ground state.", "The magnetic order is undecided, since a rougher run with opposed spins, which are slight within the atomic spheres, ended near or below parallel spins and wasn't followed up.", "The ground state's Fermi level lies about 0.2 eV below a gap of about 5.1 eV, with 1 hole between them for every 15 atoms."]}, "run_times": {"this_property": ["Our DFT code, r²SCAN single point with density of states (15 atoms, 245 k-points, 1,296-point k-mesh for the density of states, spin-polarised): 78 s on 16 vCPUs (Intel Xeon)."]}}